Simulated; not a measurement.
{"formula": "Hg2ZnSe3", "space_group": "Cc", "property": "point defect", "of": {"defect": "Se vacancy", "site": ["Se", "4a", 0.1468, 0.0852, 0.3861]}, "method": {"name": "r²SCAN+rVV10 supercell at one k-point, searched from several starting structures in PBEsol, corrected for its size, and set against HSE06's band edges", "program": "VASP 6.6.1, with our DFT code for the band edges and the permittivity, and pydefect 0.10.1 for the correction", "known_error": "Seven anion vacancies' levels were 0.6 eV from measured ones on average; formation energies were 0.5 eV off for Schottky and Frenkel pairs, nearly all in halides, and a like calculation of neutral oxygen vacancies was 0.8 eV off; those tests had no host whose gap r²SCAN closes."}, "notes": ["Only the nearest neighbours are listed, so longer bonds may be left out."], "caution": "Some of these results are doubtful; see the notes after them.", "structure": {"cell": {"a": 7.29, "b": 12.711, "c": 7.276, "beta": 109.05}, "sites": [["Hg", "4a", 0, 0.0847, 0], ["Hg", "4a", 0.0058, 0.2569, 0.5009], ["Zn", "4a", 0.0007, 0.4203, -0.0008], ["Se", "4a", 0.1147, 0.4287, 0.3566], ["Se", "4a", 0.1213, 0.2623, 0.8863], ["Se", "4a", 0.1468, 0.0852, 0.3861]], "relaxed_in": "r²SCAN+rVV10", "starting_structure": "a calculated one from the Alexandria database"}, "values": {"host_band_gap_eV": 0.57, "stable_charges": [2, 0], "further_charges_may_be_stable": true, "transition_levels": [{"charges": "+2/0", "above_valence_band_eV": 0.43, "below_conduction_band_eV": 0.14}], "formation_energy_with_fermi_level_at_valence_band_top_eV": {"+2": 0.3, "0": 1.17}, "formation_energy_with_fermi_level_in_mid_gap_eV": 0.88, "growth_for_these_energies": {"favours_the_defect": "most", "chemical_potentials_from_elements_at_0_K_eV": {"Se": -0.51}, "in_equilibrium_with": ["the phases into which the crystal would decompose, in its place", "elemental Hg", "solid HgSe from the Materials Project"]}, "opposite_growth": {"chemical_potentials_from_elements_at_0_K_eV": {"Se": 0.0}, "in_equilibrium_with": ["the phases into which the crystal would decompose, in its place", "elemental Se"], "adds_to_formation_energy_eV": 0.51}}, "ground_state": {"method": "r²SCAN+rVV10", "program": "our DFT code", "energy_above_hull_meV_per_atom": 23, "magnetic_order": "none"}, "notes_on_the_results": {"notes": ["Charges from +2 to 0 were calculated, in a supercell of 48 atoms whose images lie 11.1 Å apart. There, at one mean-value k-point, away from Γ, VASP relaxed nine defect structures with PBEsol, and then, with r²SCAN+rVV10, the best at each charge that the defect held. A relaxation stops, often at its first step in the second functional, once it is predicted to gain under 4 meV more in the first or 8 meV in the second, and that gain is counted. One that runs out of steps may have up to 50 meV left. The size correction (after Kumagai and Oba) uses a static permittivity taken as 16.5 to 17.7 by axis. In our DFT code's perturbation theory with r²SCAN a polar vibration is too near zero in frequency to fix the permittivity, and that vibration is taken as real and very soft. That functional gives this crystal a direct gap of only 0.08 eV, so the permittivity is a rough one, from a coarse k-mesh that avoids the points of high symmetry. Of three sites it is on the one that is lowest at a charge of +2, by 0.02 and 0.23 eV in PBEsol. Its other charges were started only there, and on another site its levels may differ.", "Aligned by the mean electrostatic potential, HSE06's valence-band top lies 0.26 eV below r²SCAN+rVV10's, and its conduction-band bottom 0.28 eV above r²SCAN+rVV10's, whose gap is 0.04 eV with the supercell's settings. Since its bands meet or nearly do, r²SCAN+rVV10's edges needn't be the same states as HSE06's, so whatever rests on them is rough. Spin–orbit coupling is left out, and may narrow that gap by up to a few tenths of an eV. Unless it is said below, a deep level stays put while those edges move, so its depth changes by that edge's shift.", "The level (+2/0) takes more than one electron at once (negative U), and there the charge +1 lies 0.13 eV higher by a hydrogen-like estimate.", "At a charge of +2, its nearest Zn (at first 2.44 Å away) moves about 0.65 Å outwards, and its 3 nearest Hg (at first 2.66 Å away) move about 0.6 Å outwards. At a charge of 0, one Hg atom nearby moves 1.0 Å towards the site, and then has 1 Hg at 2.68 Å and 3 Se at 2.78 to 2.98 Å, while 2 other Hg atoms move 0.6 to 0.9 Å.", "These energies put the crystal 23 meV per atom above its competing phases of other formulas, which is within the functional's error, so it is taken as level with them, which narrows the chemical potentials' range or fixes them.", "No run was made at a negative charge, since the search stops where PBEsol shows no level of the defect's own for more electrons, so such a state isn't ruled out.", "The remaining notes are on the crystal's structure and ground state.", "The ground state's bands, in r²SCAN+rVV10, touch or overlap only slightly, and that functional can close a real gap."]}, "run_times": {"this_property": ["Our DFT code, r²SCAN single point (12 atoms, 36 k-points): 20 s on 4 vCPUs (AMD EPYC).", "Our DFT code, r²SCAN single point (12 atoms, 288 k-points): 24 s on 16 vCPUs (AMD EPYC).", "Our DFT code, r²SCAN single point with band energies, 2 runs (12 atoms, 160 k-points): 17 s (bands at 5 k-points) and 43 s (bands at 241 k-points) on 16 vCPUs (AMD EPYC).", "Our DFT code, r²SCAN single point with band energies (12 atoms, 4×4×4 k-mesh, bands at 4 k-points): 22 s on 4 vCPUs (AMD EPYC).", "Our DFT code, HSE06 single point (12 atoms, 60 k-points): 3.6 min on 16 vCPUs (AMD EPYC).", "Our DFT code, HSE06 single point with band energies (12 atoms, 60 k-points, bands at 5 k-points): 4.9 min on 16 vCPUs (AMD EPYC).", "Our DFT code, r²SCAN DFPT permittivity and Born charges with their ground state (12 atoms, 3×3×3 k-mesh): 3.0 min on 16 vCPUs (AMD EPYC).", "Our DFT code, r²SCAN DFPT Γ-point phonons with their ground state (12 atoms, 3×3×3 k-mesh): 22 min on 16 vCPUs (AMD EPYC).", "pydefect, finite-size charge corrections, 7 runs: 2 to 4 s each on 4 vCPUs (AMD EPYC), summing to 20 s.", "Its runs, timed or not, include those on the perfect crystal, and any on an element, but not those behind its hull of competing phases."]}}